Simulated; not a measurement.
{"formula": "Ag2ScAlSe4", "space_group": "Pmn2_1", "property": "spin–orbit splittings at the band edges", "method": {"name": "r²SCAN with spin–orbit coupling", "program": "dft", "known_error": "In our tests on 11 semiconductors with no atom heavier than tellurium, r²SCAN's split-off energies were typically 5% under the measured ones (in Carrier and Wei, arXiv:cond-mat/0403409), while its gaps are usually too narrow, and its spin splittings have had only one test against measurement (Sakano et al., arXiv:1205.3005)."}, "notes": ["The bands, and so the gap, were made self-consistent with spin–orbit coupling, with no atom moved.", "Coordinates of k are in the reciprocal axes of the conventional cell.", "The remaining notes are on the crystal's structure and ground state.", "r²SCAN+rVV10 puts Cu's and Ag's filled d levels too high, so such a compound's gap is typically 0.6 to 1.1 eV too narrow, and can close."], "structure": {"cell": {"a": 8.208, "b": 7.263, "c": 6.866}, "sites": [["Ag", "4b", 0.2415, 0.1945, 0], ["Sc", "2a", 0, 0.3391, 0.4634], ["Al", "2a", 0, 0.6769, 0.9739], ["Se", "2a", 0, 0.3761, 0.836], ["Se", "2a", 0, 0.6629, 0.3215], ["Se", "4b", 0.2382, 0.8423, 0.876]], "relaxed_in": "r²SCAN+rVV10", "starting_structure": "a calculated one from the Alexandria database"}, "values": {"r²SCAN_gap_without_the_coupling_eV": 2.01, "r²SCAN_gap_with_the_coupling_eV": 2.0, "valence_top_at": "near k = (0, 0.33, 0)", "conduction_bottom_at": "zone-boundary point k = (0, 0.5, 0)", "valence_spin_splitting_meV": 5, "conduction_spin_splitting_meV": 0, "conduction_spin_splitting_coefficient_α_eV_Å": "under 0.05"}, "ground_state": {"method": "r²SCAN+rVV10", "program": "dft", "energy_above_hull_meV_per_atom": 101, "magnetic_order": "none"}, "notes_on_the_results": {"notes": ["Without the coupling, neither edge is a threefold level that lies clear of the other bands, so no split-off energy is given.", "Spins at the valence edge: the band's two branches lie 4.9 meV apart. The edge lies 0.144 Å⁻¹ from the zone-boundary point k = (0, 0.5, 0), where time reversal makes them meet, and 3.1 meV higher than the band there. Near that point they part by 2αk, with α of 0.05 eV Å along [1 0 0], under 0.05 along [0 1 0], and next to nothing at right angles to both. But the edge lies in a direction in which they part far less, so it has been moved by something else, and no linear coefficient describes it.", "Spins at the conduction edge: the band's two branches lie within 1 meV of each other. Near the zone-boundary point k = (0, 0.5, 0) they have no splitting that is linear in k, or one with a coefficient under 0.05 eV Å. The fit gives about 0.010, which is too small to be resolved here."]}, "run_times": {"this_property": ["r²SCAN single point, 2 runs (16 atoms): 27 s (36 k-points) and 31 s (96 k-points) on 4 vCPUs (AMD EPYC).", "r²SCAN single point with band energies (16 atoms, 36 k-points, bands at 72 k-points): 24 s on 16 vCPUs (AMD EPYC).", "r²SCAN single point with band energies (16 atoms, 36 k-points, bands at 24 k-points): 53 s on 4 vCPUs (AMD EPYC).", "r²SCAN+SOC single point with band energies (16 atoms, 36 k-points, with a search for the band edges over many further k-points): 2.2 min on 16 vCPUs (AMD EPYC).", "Together these used 50 vCPU-minutes."]}}